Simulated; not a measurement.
{"formula": "Ni2Pd4Cu", "space_group": "P1", "property": "relaxed structure and formation energy", "method": {"name": "r²SCAN", "program": "dft", "known_error": "On magnetic metals in our tests, it missed measured formation enthalpies by 0.08 eV per atom and volumes by 2% on average. Its competing phases and elements may have used any of our builds. Put on one zero, their energies agreed within 0.13 meV per atom in nine of ten, but about one magnetic run in fifty ended in another state."}, "notes": ["A learned potential took the relaxation's first steps, and DFT finished it. No distortion of lower symmetry was looked for, except any that an order of spins or orbitals brings, so the crystal may be unstable against one.", "The hull is built from a list of measured and predicted phases of these elements, in the same method. Most of those were relaxed by a learned potential and then loosely by DFT, which in a few left the potential's cell as it was.", "In our tests the cohesive energies of 22 transition metals missed by 0.4 eV per atom on average, and a compound carries its elements' errors in proportion.", "The states at the Fermi level are averaged over about 0.1 eV.", "A label such as Ni1 counts that element's sites, in the structure's order.", "The formation energy is relative to ferromagnetic fcc Ni, fcc Pd (ferromagnetic in r²SCAN, unlike the real metal; the moments lower that metal by about 10 meV per Pd atom) and fcc Cu.", "Our list of phases has no other structure of this formula, so none was compared.", "r²SCAN can give a metal moments that are too large, or that the real one lacks, and can choose the wrong order."], "structure": {"cell": {"a": 5.343, "b": 6.003, "c": 7.033, "alpha": 105.09, "beta": 112.11, "gamma": 103.01}, "sites": [["Ni", "1a", 0, 0, 0], ["Ni", "1a", 0.0723, 0.5887, 0.8571], ["Ni", "1a", 0.2118, 0.7231, 0.5795], ["Ni", "1a", 0.7247, 0.7273, 0.5832], ["Pd", "1a", 0.131, 0.1363, 0.7133], ["Pd", "1a", 0.2774, 0.2889, 0.4275], ["Pd", "1a", 0.3613, 0.8622, 0.3015], ["Pd", "1a", 0.429, 0.438, 0.1446], ["Pd", "1a", 0.499, -0.0021, -0.0003], ["Pd", "1a", 0.5854, 0.5851, 0.8541], ["Pd", "1a", 0.79, 0.3039, 0.4464], ["Pd", "1a", 0.9291, 0.4358, 0.1406], ["Cu", "1a", 0.6446, 0.1434, 0.7215], ["Cu", "1a", 0.8574, 0.8607, 0.291]], "relaxed_in": "r²SCAN", "before_relaxation": {"source": "a calculated one from the Alexandria database", "space_group": "P1", "cell": {"a": 5.402, "b": 6.042, "c": 7.075, "alpha": 105.01, "beta": 111.76, "gamma": 102.97}, "sites": [["Ni", "1a", 0, 0, 0], ["Ni", "1a", 0.0761, 0.5967, 0.859], ["Ni", "1a", 0.2114, 0.7243, 0.5794], ["Ni", "1a", 0.7225, 0.731, 0.5827], ["Pd", "1a", 0.1308, 0.1409, 0.7164], ["Pd", "1a", 0.2778, 0.2956, 0.4278], ["Pd", "1a", 0.3594, 0.8683, 0.3015], ["Pd", "1a", 0.4328, 0.4458, 0.1466], ["Pd", "1a", 0.502, 0.004, 0.0034], ["Pd", "1a", 0.5811, 0.5856, 0.8532], ["Pd", "1a", 0.7916, 0.3114, 0.4486], ["Pd", "1a", 0.9297, 0.4375, 0.1379], ["Cu", "1a", 0.6419, 0.1435, 0.7208], ["Cu", "1a", 0.8589, 0.866, 0.2926]]}}, "values": {"formation_energy_eV_per_atom": 0.002, "energy_above_hull_meV_per_atom": 50, "cohesive_energy_eV_per_atom": 4.23, "band_gap_eV": 0.0, "states_at_fermi_level_per_eV_per_atom": 0.7, "unenhanced_sommerfeld_coefficient_mJ_per_K2_per_mol_of_atoms": 1.65, "density_g_per_cm3": 10.71, "volume_Å3_per_atom": 13.44, "magnetic_order": "ferromagnetic", "kind_of_order_is_decided_in_this_method": true, "net_moment_μB_per_formula_unit": 2.82, "dimensions_of_bonding": 3, "is_polar": true, "nearest_neighbours_Å": {"Ni–Pd": 2.55, "Ni–Ni": 2.57, "Pd–Cu": 2.6}, "neighbours": {"Ni1": "2 Ni at 2.57 and 2.59 Å, 8 Pd at 2.58 to 2.73 Å and 2 Cu at 2.65 and 2.69 Å [cuboctahedron]", "Ni2": "8 Pd at 2.56 to 2.77 Å, 3 Ni (1 at 2.58 and 2 at 2.59 Å) and 1 Cu at 2.75 Å [cuboctahedron]", "Ni3": "3 Ni (1 at 2.58, 1 at 2.62 and 1 at 2.72 Å), 7 Pd at 2.59 to 2.71 Å and 2 Cu at 2.65 and 2.66 Å [cuboctahedron]", "Ni4": "6 Pd at 2.55 to 2.74 Å, 4 Ni at 2.57 to 2.72 Å and 2 Cu at 2.63 and 2.66 Å [cuboctahedron]", "Pd1": "4 Ni at 2.55 to 2.77 Å, 3 Cu (1 at 2.60, 1 at 2.63 and 1 at 2.71 Å) and 5 Pd at 2.66 to 2.83 Å [cuboctahedron]", "Pd2": "3 Ni (1 at 2.65, 1 at 2.70 and 1 at 2.74 Å), 7 Pd at 2.66 to 2.70 Å and 2 Cu at 2.66 and 2.75 Å [cuboctahedron]", "Pd3": "3 Cu (1 at 2.60, 1 at 2.66 and 1 at 2.68 Å), 4 Ni at 2.62 to 2.73 Å and 5 Pd at 2.65 to 2.74 Å [cuboctahedron]", "Pd4": "1 Cu at 2.64 Å, 8 Pd at 2.66 to 2.75 Å and 3 Ni at 2.71 Å [cuboctahedron]", "Pd5": "4 Ni (2 at 2.59 and 2 at 2.67 Å), 2 Cu at 2.63 and 2.68 Å and 6 Pd at 2.64 to 2.77 Å [cuboctahedron]", "Pd6": "5 Ni at 2.56 to 2.75 Å, 5 Pd at 2.64 to 2.83 Å and 2 Cu at 2.68 and 2.70 Å [cuboctahedron]", "Pd7": "3 Ni (1 at 2.56, 1 at 2.62 and 1 at 2.63 Å), 2 Cu at 2.65 and 2.76 Å and 7 Pd at 2.66 to 2.77 Å [cuboctahedron]", "Pd8": "2 Cu at 2.61 and 2.67 Å, 7 Pd at 2.65 to 2.76 Å and 3 Ni (1 at 2.68 and 2 at 2.71 Å) [cuboctahedron]", "Cu1": "8 Pd at 2.60 to 2.75 Å and 4 Ni (1 at 2.63, 2 at 2.65 and 1 at 2.75 Å) [cuboctahedron]", "Cu2": "9 Pd at 2.60 to 2.76 Å and 3 Ni (2 at 2.66 and 1 at 2.69 Å) [cuboctahedron]"}, "shortest_distances_of_other_pairs_Å": {"Cu–Cu": 3.76}, "lowest_mixture_of_other_formulas": [{"formula": "NiPd3", "space_group": "P4/mmm", "share_of_atoms": 0.571, "formation_energy_eV_per_atom": -0.023, "structure_is_by_analogy": true}, {"formula": "PdCu", "space_group": "Pm-3m", "share_of_atoms": 0.286, "formation_energy_eV_per_atom": -0.124, "structure_is_from": "the Materials Project"}, {"formula": "Ni", "share_of_atoms": 0.143}], "energy_above_that_mixture_meV_per_atom": 50}, "run_times": {"relaxation_and_ground_state": ["The learned potential PET-OMat, first guess at the structure, which DFT may not use (14 atoms): 10 s on 4 vCPUs (Intel Xeon).", "r²SCAN single point, 42 runs: from 32 s (14 atoms, 60 k-points, spin-polarised) to 17 min (28 atoms, 144 k-points, spin-polarised, light settings) on 16 vCPUs, summing to 3.4 h.", "r²SCAN relaxation, 2 runs (spin-polarised): 3.0 min (14 atoms, 245 k-points, 5 steps) and 4.2 min (28 atoms, 120 k-points, 8 steps) on 16 vCPUs (Intel Xeon).", "r²SCAN single point with band energies, 2 runs (14 atoms, 504 k-points, spin-polarised): 3.9 min (bands at 321 k-points) and 7.1 min (bands at 322 k-points) on 16 vCPUs (Intel Xeon).", "Together these used 60 vCPU-hours."]}}